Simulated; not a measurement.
{"series": "Selective deposition: CoCp₂ [bis(cyclopentadienyl)cobalt], after each inhibitor, on two surfaces. The first is bare Ru(0001), and the second is methylated amorphous SiO₂ (a model of SiOCH), with 2.8 Si–CH₃ and 1.4 OH per nm²", "what_changes": "the inhibitor", "about": "These values are gathered from the members' own records, and the series may have further members that aren't given here. A pair of members is compared in the methods that have both. The methods disagree on it if two put it in opposite orders, each by more than any stated margin, and it's otherwise too close to tell if one is within that margin. Signs are counted likewise. A percentage is null where the mean size is within the margin. Agreement between methods doesn't show that they're right.", "quantities": [{"quantity": "the inhibitor's binding energy on the first clean surface less that on the second, in eV, which is negative where the first binds it more strongly", "methods_and_checks": ["Plane-wave PAW DFT, on periodic slabs. Learned potentials quenched any glass and proposed the poses and paths, and r²SCAN+rVV10 refined the lowest, so it gives the structures, bond lengths and charges. The other functionals' energies are single points on those structures, with hybrids only where the slab has a gap. A lower pose or path may exist, and only a few sorts of first reaction were searched. This method's transition states missed our check against measurements: r²SCAN+rVV10 put 18 of 19, mostly of small molecules on silicon and metals, lower against the gas than experiments do, and was off by 0.38 eV on average (76% of their mean size, or 3.7 decades in a rate at 250 °C), and rev-vdW-DF2 by 0.30 eV (59%). A second check judged r²SCAN+rVV10's mean errors by pass marks that we fixed beforehand. Its measurements are mostly of small molecules, and its desorptions mostly of weakly bound ones, near 200 K. The 55 free-energy barriers to desorption from metals were 22% off, mostly too high, which passes, but is no better than guessing one value for all (rev-vdW-DF2 was 30% off, mostly too low, and misses). Without Au and Ag r²SCAN+rVV10's error is 32%, which would miss. The 31 on bare oxides and graphite were 18% off, which passes (rev-vdW-DF2 was 29% off, and misses). The 20 prefactors of desorption were 1.5 decades off, mostly too high, which only just passes, but is no better than guessing one value for all. The 16 free-energy barriers to a first reaction on metals were 26% off, mostly too low, which misses (rev-vdW-DF2 was 26% off, mostly too low, and misses). The 14 free-energy barriers to a layer's decomposition on metals were 51% off, mostly too high, which misses, and is no better than guessing one value for all (rev-vdW-DF2 was 50% off, and misses). The worst was four times too high, in a perfect layer that left its fragments no free site, and 3 more layers gave no value. The 10 chances that a precursor reacts at a collision were 4.2 decades off, too high in 8, which misses, and is no better than guessing one value for all (rev-vdW-DF2 was 4.0 decades off, too high in 8, and misses). About half of those references are our estimates from the dose that saturates a face, whereas the calculation is for its best site. The 12 chances that H₂ or CH₄ reacts at a collision with a metal were 1.6 decades off, too high in 12, which passes (rev-vdW-DF2 was 1.0 decades off, too high in 10, and passes). The 43 full layers' densities were 27% off, which misses. On metals the outcome was right for 42 of 43 molecules that react on heating, and 18 of 27 that leave whole, which misses. Another 5 of its slowest cases hadn't ended. No rate was checked for a precursor of Mo, Ru or Hf, on a native oxide, or for any precursor on a layer. These are calculated steps on ideal slabs, and no forecast of whether or where a film grows, even where the methods agree. A rule that we built on such steps called 22 of 50 published cases of selective deposition rightly (44%), where always saying “no selectivity” gets 25."], "members": [{"member": "BuSH [butanethiol]", "r²SCAN+rVV10": -1.33, "rev-vdW-DF2": -1.02, "optB88-vdW": -0.75}, {"member": "Hacac [acetylacetone (enol)]", "r²SCAN+rVV10": -1.32, "rev-vdW-DF2": -0.88, "optB88-vdW": -0.51}, {"member": "SiMe₂(NMe₂)₂ [bis(dimethylamino)dimethylsilane]", "r²SCAN+rVV10": -1.16, "rev-vdW-DF2": -0.76, "optB88-vdW": -0.56}, {"member": "SiMe₃(NMe₂) [(dimethylamino)trimethylsilane]", "r²SCAN+rVV10": -0.61, "rev-vdW-DF2": -0.31, "optB88-vdW": -0.17}, {"member": "aniline", "r²SCAN+rVV10": -2.55, "rev-vdW-DF2": -2.12, "optB88-vdW": -1.62}]}]}